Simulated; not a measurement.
{"formula": "Ga2Al2GeO8", "space_group": "C2/m", "property": "lattice thermal conductivity", "of": {"temperature_K": 300}, "method": {"name": "the phonons' Boltzmann equation with three-phonon, four-phonon and isotope scattering, and wave-like tunnelling between branches, on forces from r²SCAN", "program": "The DFT code, phono3py 4.13 and FourPhonon 1.3, with our own scripts for the force constants", "known_error": "In our test of r²SCAN near 300 K on 44 crystals that are bonded in three dimensions, it lay typically 13% above single crystals' measured values and 50% above polycrystals', and one in ten was off by a factor of 2."}, "notes": ["The conductivity is a mean over directions, for the perfect lattice as it is at 0 K, whether or not that survives to this temperature.", "The force constants were fitted to the forces in 108 randomly displaced supercells, with Born charges found by perturbation theory with r²SCAN.", "The strongest bonds set the cubic forces' share, which says little of a loosely held atom.", "The carriers' medians are weighted by the heat that each mode carries, and that of the free path needn't be the product of the other two. These medians follow whichever modes still carry the heat, so more scattering can raise them.", "The carriers' speed along a direction is only its part that way, and the figures that name no direction are of the mean.", "Branches are counted from the lowest at each wavevector.", "The phonons' mesh has 510 wavevectors, and a listed mode's share of the heat is that of all its equivalent wavevectors together. The modes nearest Γ also stand for the longer waves that the mesh misses, so their shares, and those of the lowest frequencies, depend on the mesh.", "Tunnelling between branches is in the conductivity, and is left out of the shares of the heat and of the medians.", "The crystal is taken as perfectly ordered, and any mixing of its elements on one kind of site, as in a solid solution, would usually lower the conductivity, and greatly if their masses differ widely.", "Wavevectors q are in the reciprocal axes of the conventional cell.", "The remaining notes are on the crystal's structure and ground state.", "The gap in r²SCAN is typically 20 to 30% too narrow, by our tests."], "caution": "The crystal's structure or ground state is in some doubt; see the notes after the results.", "structure": {"cell": {"a": 12.064, "b": 2.965, "c": 9.266, "beta": 124.79}, "sites": [["Ga", "4i", 0.237, 0, 0.6386], ["Al", "4i", 0.4648, 0, 0.285], ["Ge", "2a", 0, 0, 0], ["O", "4i", 0.1021, 0, 0.6945], ["O", "4i", 0.1658, 0, 0.2123], ["O", "4i", 0.3583, 0, 0.5413], ["O", "4i", 0.4462, 0, 0.0819]], "relaxed_in": "r²SCAN", "starting_structure": "a calculated one from the Open Quantum Materials Database"}, "values": {"conductivity_W_per_m_K": 17, "conductivity_by_axis_W_per_m_K": {"a": 9.9, "b": 25, "c": 14}, "principal_conductivities_W_per_m_K": [9.9, 16, 25], "isotopically_pure_conductivity_W_per_m_K": 17, "conductivity_in_100_nm_grains_W_per_m_K": 9.6, "conductivity_by_axis_within_one_100_nm_grain_W_per_m_K": {"a": 4.7, "b": 16, "c": 6.6}, "frequency_below_which_heat_is_carried_in_100_nm_grains_cm-1": {"50%": 135, "90%": 317}, "percent_of_heat_by_the_lowest_three_branches_in_100_nm_grains": 53, "lattice_thermal_diffusivity_mm2_per_s": 6.3, "isochoric_heat_capacity_MJ_per_m3_K": 2.71, "heat_carriers": {"median_free_path_nm": 73, "median_speed_km_per_s": 4.2, "median_lifetime_ps": 13, "percent_of_heat_capacity_that_carries_half_the_heat": 0.74}, "heat_carriers_along_the_best_direction": {"median_speed_km_per_s": 3.4, "median_lifetime_ps": 8.3, "percent_of_heat_capacity_that_carries_half_the_heat": 1.1}, "heat_carriers_along_the_worst_direction": {"median_speed_km_per_s": 3.3, "median_lifetime_ps": 24, "percent_of_heat_capacity_that_carries_half_the_heat": 0.16}, "frequency_below_which_heat_is_carried_cm-1": {"50%": 89, "90%": 262}, "percent_of_heat_by_frequency_cm-1": {"0 to 50": 20, "50 to 100": 39, "100 to 150": 17, "150 to 200": 6, "200 to 250": 7, "250 to 300": 5, "300 to 350": 2, "over 350": 5}, "percent_of_heat_by_branch": {"1": 21, "2": 29, "3": 21, "4": 2, "5": 4, "6": 2, "7 to 39": 20}, "modes_that_carry_the_most_heat": [{"branch": 2, "at": "q = (0, 1/17, 0)", "equivalent_wavevectors": 2, "frequency_cm-1": 31, "speed_km_per_s": 4.7, "lifetime_ps": 230, "percent_of_heat": 4.8}, {"branch": 3, "at": "q = (0, 0, 1/5)", "equivalent_wavevectors": 2, "frequency_cm-1": 74, "speed_km_per_s": 8.2, "lifetime_ps": 48, "percent_of_heat": 4.4}, {"branch": 2, "at": "q = (1/3, 0, −1/5)", "equivalent_wavevectors": 2, "frequency_cm-1": 44, "speed_km_per_s": 4.4, "lifetime_ps": 120, "percent_of_heat": 3.5}, {"branch": 3, "at": "q = (0, 1/17, 0)", "equivalent_wavevectors": 2, "frequency_cm-1": 62, "speed_km_per_s": 9.1, "lifetime_ps": 42, "percent_of_heat": 3.3}, {"branch": 2, "at": "q = (0, 1/17, 1/5)", "equivalent_wavevectors": 4, "frequency_cm-1": 57, "speed_km_per_s": 5.1, "lifetime_ps": 49, "percent_of_heat": 2.8}, {"branch": 1, "at": "q = (1/3, 0, −1/5)", "equivalent_wavevectors": 2, "frequency_cm-1": 37, "speed_km_per_s": 3.6, "lifetime_ps": 120, "percent_of_heat": 2.5}, {"branch": 1, "at": "q = (0, 1/17, 1/5)", "equivalent_wavevectors": 4, "frequency_cm-1": 47, "speed_km_per_s": 4.3, "lifetime_ps": 59, "percent_of_heat": 2.4}, {"branch": 2, "at": "q = (1/3, 1/17, 0)", "equivalent_wavevectors": 4, "frequency_cm-1": 60, "speed_km_per_s": 4.7, "lifetime_ps": 41, "percent_of_heat": 2.1}], "heat_capacity_weighted_anharmonic_linewidth_percent_of_frequency": 1.3, "cubic_forces_at_classical_thermal_displacements_percent_of_harmonic": 13, "four_phonon_percent_of_heat_carrying_phonons_scattering": 5, "tunnelling_percent_of_conductivity": 3}, "ground_state": {"method": "r²SCAN", "program": "dft", "energy_above_hull_meV_per_atom": 23, "magnetic_order": "none"}, "notes_on_the_results": {"notes": ["The direction of the lowest principal value lies 1° from a.", "The conductivity would be 5% higher without four-phonon scattering, and unchanged in the relaxation-time approximation.", "Our own correction for the longest sound waves, which phono3py's mesh samples poorly, gives 16% of the conductivity.", "The grains' walls are taken to scatter every phonon. The conductivity in grains includes 0.47 W/(m K) of tunnelling, which was calculated again with the walls' scattering added to the modes' widths. The values by axis within one grain include tunnelling.", "By the fitted force constants, the lowest optical mode at Γ is 158 cm⁻¹, moving the atoms mostly along b, with 69% of its kinetic energy on Ge, 14% on Ga and 13% on O; and the lowest mode of the waves that double the cell, at q = (1, 0, 1/2), is 76 cm⁻¹, with 46% of its kinetic energy on Ga, 25% on O and 22% on Ge. A mode can be low because its atoms are heavy, so these shares needn't show which atom is held most loosely.", "A separate calculation of its harmonic spectrum, by frozen waves, found no imaginary mode at its own wavevectors.", "The remaining notes are on the crystal's structure and ground state.", "Another structure of this formula, one from OQMD in space group C2/m too but with its atoms arranged differently, lies 18 meV per atom below the crystal."]}, "run_times": {"this_property": ["Drawing of randomly displaced supercells: 2 s on 4 vCPUs (AMD EPYC).", "r²SCAN single point, 46 runs: from 4 s (65 atoms, 2×2×2 k-mesh) to 19 s (65 atoms, 10 k-points) on 16 vCPUs, summing to 6.9 min.", "r²SCAN single point, 66 runs: from 14 s (52 atoms, 4 k-points) to 39 s (52 atoms, 2×2×2 k-mesh) on 4 vCPUs (Intel Xeon), summing to 25 min.", "r²SCAN DFPT permittivity and Born charges with their ground state (13 atoms, 81 k-points, further k-points of its own for the field's response): 8 s on 16 vCPUs (AMD EPYC).", "phono3py and FourPhonon, phonon Boltzmann transport with three-phonon scattering and randomly sampled four-phonon processes, after a fit of force constants to given forces (13 atoms, 510 three-phonon q-points): 4.2 min on 16 vCPUs (Intel Xeon).", "Together these used 4.7 vCPU-hours."]}}